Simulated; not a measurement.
{"formula": "Ti4MnBi2", "space_group": "I4/mcm", "property": "phonon-limited electrical resistivity", "method": {"name": "An attempt at harmonic phonons and their coupling to each spin's electrons by linear response in PBEsol, without spin–orbit coupling, and then at the Boltzmann equation with the spins held as they came out, whose result our own script scales to the converged plasma energies", "program": "dft"}, "notes": ["Magnons and disorder of the spins are left out. They add to the resistivity and mix the two spins' currents, the more so the nearer the ordering temperature is, which isn't calculated here. Spin–orbit coupling, which mixes the spins, is left out too, and may matter with Bi.", "These numbers are for spins that are held in order, which can itself make directions differ. If the real crystal orders only below 300 K, or not at all, then at 300 K its current isn't polarised, and any disordered moments may scatter more than the phonons do.", "It's in PBEsol since we don't run r²SCAN's linear response on magnets.", "The remaining notes are on the crystal's structure and ground state.", "r²SCAN can give a metal moments that are too large, or that the real one lacks, and can choose the wrong order."], "caution": "Some of these results are doubtful; see the notes after them.", "structure": {"cell": {"a": 10.556, "c": 5.031}, "sites": [["Ti", "16k", 0.0821, 0.1966, 0], ["Mn", "4a", 0, 0, 0.25], ["Bi", "8h", 0.1409, 0.6409, 0]], "relaxed_in": "r²SCAN", "starting_structure": "a calculated one from the Materials Project"}, "values": {"resistivity_300K_microohm_cm": null}, "ground_state": {"method": "r²SCAN", "program": "dft", "energy_above_hull_meV_per_atom": 0, "magnetic_order": "ferrimagnetic"}, "notes_on_the_results": {"notes": ["No value is given. PBEsol loses or turns 86% of its moments, so the response would be of another state than the ground state's. Either state may be the real one.", "Its moments change by 68% with the smearing and k-points of the linear response, so they are too fragile for it. The run's numbers follow all the same. They may be far off.", "The DFT code relaxed the crystal again in PBEsol, starting from the ground state's magnetic order, where its volume is 4.9% smaller. The moments within its atoms' spheres are 90% below the ground state's, and its net moment is 0.51 μB per formula unit, against the ground state's 0.97. Linear response gave its harmonic phonons and their coupling to each spin's electrons, on a mesh that stands for a supercell 15 Å wide.", "With the spins held as they came out, the Boltzmann equation gives a perfect crystal 388 μΩ cm from phonons at 300 K, as the inverse of its mean conductivity. It is 504 in the plane of a and b, and 265 along c. The mean free path, weighted by the current, is 1.53 nm. That is so short that a real crystal's resistivity would begin to saturate.", "Carriers, in PBEsol: those of one spin have a plasma energy of 1.11 eV and 0.98 states per eV per atom, with λ = 1.96 and λ_tr = 1.62. Those of the other have a plasma energy of 1.21 eV and 0.59 states per eV per atom, with λ = 0.92 and λ_tr = 0.85. λ_tr counts each collision by how much it turns the current.", "By Ziman's formula, each spin's conductivity goes as its plasma energy squared over λ_tr. If only phonons scatter, and no collision flips a spin, the current's spin polarisation is then 38% in size, and has no sign, since neither spin is clearly the majority.", "By Drude's formula, the resistivity is scaled from the plasma energies on the Fermi surface's mesh to the converged ones. On half as many points along each axis of that mesh, it differs by up to 3%. For any spin that carries much of the current, the full mesh's density of states is within 3% of the converged one. The phonons' own mesh wasn't refined. The phonons were calculated directly at none of the wavevectors that would double the primitive cell, so an instability there could be missed."], "on_the_method": {"known_error": "It leaves out magnons and disorder of the spins, and in our tests it gave 0.24 to 0.79 times the measured resistivities of seven magnets that are ordered at 300 K, and Fe's current a polarisation of 21%, against 77% measured in a film (arXiv:2412.20531). Those runs had passed the checks that this one failed."}}, "run_times": {"this_property": ["PBEsol single point, 2 runs (14 atoms, spin-polarised): 16 s (45 k-points) and 55 s (320 k-points) on 4 vCPUs (Intel Xeon).", "PBEsol relaxation (14 atoms, 160 k-points, spin-polarised, 7 steps): 85 s on 16 vCPUs (Intel Xeon).", "PBEsol DFPT electron–phonon coupling with its ground state and Boltzmann resistivity (14 atoms, 6×6×6 k-mesh, 3×3×3 q-mesh, 18×18×18 fine k- and q-mesh, spin-polarised): 4.9 h on 60 vCPUs (Intel Xeon).", "Together these used 294 vCPU-hours."]}}